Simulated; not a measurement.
{"series": "Capture at the levels of Cr_Zr in monoclinic ZrO₂", "what_changes": "the charge", "about": "These values are gathered from the members' own records, and the series may have further members that aren't given here. A pair of members is compared in the methods that have both. The methods disagree on it if two put it in opposite orders, each by more than any stated margin, and it's otherwise too close to tell if one is within that margin. Signs are counted likewise. A percentage is null where the mean size is within the margin. Agreement between methods doesn't show that they're right.", "quantities": [{"quantity": "the level above the valence band, in eV", "methods_and_checks": ["DFT, in supercells of 120 to 224 sites, with the screened hybrid HSE06, r²SCAN with 1/ε∞ of exact exchange (DD-r²SCAN), the middle-range hybrid HISS and plain r²SCAN. Each has its own band edges and its own curves, along the line between the two charges' minima. A small v is a vacancy. HSE06's levels passed their lab check, missing 55 measured ones, mostly in Si, Ge and GaN, by 0.13 eV on average (10% of the gap), while HISS's and r²SCAN's failed it. HSE06's differences within a host missed by 0.14 eV, nearly their own mean size, its only three in oxides were about 0.4 eV too shallow, and no gate oxide or silicon nitride was checked."], "members": [{"member": "(+2/+1)", "note": "Its own record has further notes. The search for starts, in HSE06 or r²SCAN, met a state well under its own lowest Cr_Zr(+2), at this charge or another, in which the host had rearranged further or another defect had formed. That state wasn't taken as a start.", "HSE06": 0.47, "DD-r²SCAN": 0.64, "HISS": 0.44, "r²SCAN": 0.28}, {"member": "(+1/0)", "HSE06": 0.92, "DD-r²SCAN": 1.05, "HISS": 0.95, "r²SCAN": 0.65}, {"member": "(0/-1)", "HSE06": 1.54, "DD-r²SCAN": 1.67, "HISS": 1.66, "r²SCAN": 1.21}, {"member": "(-1/-2)", "note": "Its own record has further notes.", "HSE06": 4.37, "DD-r²SCAN": 4.83, "HISS": 4.8, "r²SCAN": 3.97}], "agreement": {"margin": 0.03, "all methods": {"on_each_member's_sign": {"agree": 4, "disagree": 0}, "on_each_pair's_order": {"agree": 6, "disagree": 0}}, "DD-r²SCAN against HSE06": {"on_each_member's_sign": {"agree": 4, "disagree": 0}, "on_each_pair's_order": {"agree": 6, "disagree": 0}, "mean_difference": 0.222, "mean_absolute_difference_as_percent_of_the_mean_size": 12.2, "mean_absolute_difference_in_changes_between_members_as_percent_of_their_mean_size": 8.4}, "HISS against HSE06": {"on_each_member's_sign": {"agree": 4, "disagree": 0}, "on_each_pair's_order": {"agree": 6, "disagree": 0}, "mean_difference": 0.137, "mean_absolute_difference_as_percent_of_the_mean_size": 8.4, "mean_absolute_difference_in_changes_between_members_as_percent_of_their_mean_size": 11.9}, "r²SCAN against HSE06": {"on_each_member's_sign": {"agree": 4, "disagree": 0}, "on_each_pair's_order": {"agree": 6, "disagree": 0}, "mean_difference": -0.297, "mean_absolute_difference_as_percent_of_the_mean_size": 16.3, "mean_absolute_difference_in_changes_between_members_as_percent_of_their_mean_size": 5.6}}}, {"quantity": "the mean of the two charges' relaxation energies, in eV", "methods_and_checks": ["DFT, in supercells of 120 to 224 sites, with the screened hybrid HSE06, r²SCAN with 1/ε∞ of exact exchange (DD-r²SCAN), the middle-range hybrid HISS and plain r²SCAN. Each has its own band edges and its own curves, along the line between the two charges' minima. A small v is a vacancy. These missed their lab check: 20 in HSE06, mostly in GaN, were too large by 0.17 eV on average (53% of their mean), as an offset and not a factor, though changes within a host were good to 28%."], "members": [{"member": "(+2/+1)", "note": "Its own record has further notes.", "HSE06": 1.21, "DD-r²SCAN": 1.23, "HISS": 1.36, "r²SCAN": 0.96}, {"member": "(+1/0)", "note": "r²SCAN's rests on an extended curve.", "HSE06": 1.19, "DD-r²SCAN": 1.2, "HISS": 1.32, "r²SCAN": 0.98}, {"member": "(0/-1)", "HSE06": 1.21, "DD-r²SCAN": 1.22, "HISS": 1.32, "r²SCAN": 1.01}, {"member": "(-1/-2)", "note": "Its own record has further notes. r²SCAN's rests on an extended curve.", "HSE06": 1.67, "DD-r²SCAN": 1.72, "HISS": 1.84}]}, {"quantity": "the classical barrier to capturing an electron, in eV, where the level is in the gap and the curves give one under 2.5", "methods_and_checks": ["DFT, in supercells of 120 to 224 sites, with the screened hybrid HSE06, r²SCAN with 1/ε∞ of exact exchange (DD-r²SCAN), the middle-range hybrid HISS and plain r²SCAN. Each has its own band edges and its own curves, along the line between the two charges' minima. A small v is a vacancy. These missed their lab check: half of 16 in HSE06 were 0.12 to 2.3 eV where the measured activation energy is under 0.09, so a high one doesn't show that the real capture is slow."], "members": [{"member": "(+2/+1)", "note": "Its own record has further notes. HSE06's is over 2.5."}, {"member": "(+1/0)", "note": "HSE06's and r²SCAN's rest on an extended curve."}, {"member": "(0/-1)", "HSE06": 1.1, "DD-r²SCAN": 1.66, "HISS": 1.55, "r²SCAN": 0.74}, {"member": "(-1/-2)", "note": "Its own record has further notes. r²SCAN's rests on an extended curve.", "HSE06": 0.05, "DD-r²SCAN": 0.0, "HISS": 0.01}]}, {"quantity": "the classical barrier to capturing a hole, in eV, where the level is in the gap and the curves give one under 2.5", "methods_and_checks": ["DFT, in supercells of 120 to 224 sites, with the screened hybrid HSE06, r²SCAN with 1/ε∞ of exact exchange (DD-r²SCAN), the middle-range hybrid HISS and plain r²SCAN. Each has its own band edges and its own curves, along the line between the two charges' minima. A small v is a vacancy. These missed their lab check: half of 16 in HSE06 were 0.12 to 2.3 eV where the measured activation energy is under 0.09, so a high one doesn't show that the real capture is slow."], "members": [{"member": "(+2/+1)", "note": "Its own record has further notes.", "HSE06": 0.13, "DD-r²SCAN": 0.08, "HISS": 0.18, "r²SCAN": 0.13}, {"member": "(+1/0)", "note": "HISS's and r²SCAN's rest on an extended curve.", "HSE06": 0.01, "DD-r²SCAN": 0.0, "HISS": 0.02, "r²SCAN": 0.02}, {"member": "(0/-1)", "note": "r²SCAN's rests on an extended curve.", "HSE06": 0.07, "DD-r²SCAN": 0.12, "HISS": 0.08, "r²SCAN": 0.03}, {"member": "(-1/-2)", "note": "Its own record has further notes. HSE06's and r²SCAN's rest on an extended curve."}]}]}